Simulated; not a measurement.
{"formula": "LiMnRuO6", "space_group": "C2", "property": "orbital make-up of the electronic states", "method": {"name": "r²SCAN, with Löwdin's projections of the states", "program": "our DFT code", "known_error": "In our tests on 61 crystals, our DFT code and VASP agreed within 0.05 eV on a centre and 1 point on a share nine times in ten, but another choice of orbitals often changes a share by 10 to 60% of itself, and typically moves a centre by 0.1 eV, or by 0.3 for an early metal's d and 0.7 for a metal's p."}, "notes": ["Our DFT code projects the states on free atoms' orbitals, made orthogonal by Löwdin's method, and our own script averages over energy, so counts and shares are approximate.", "A shell's centre is the mean energy of the middle 80% of its filled states, over all its element's atoms, and its marks are the means around their 10% and 90% points. Its count includes its share of the bonds, so a formally empty shell has one too.", "What a shell has below the lowest energy that is counted, as in the 2s bands of N, O and F, is left out, so its count can be short.", "Energies are from the valence-band top, and states are counted down to −12 eV. A shell may have gaps between its marks, so its centre is a mean and needn't be a level. Weight in a distant band can pull a mark far out, and the centre too.", "The shares of the highest filled and the lowest empty state are means over any states that are degenerate with them. Those within 0.3 eV can differ, since a flatter band nearby can outweigh that state.", "The rest of the states lies in shells that aren't named, such as most elements' outer s, or in no orbital, as between the atoms. Most metals' empty p shells aren't projected on, so their neighbours' counts and shares take in part of that weight.", "The remaining notes are on the crystal's structure and ground state.", "r²SCAN can choose the wrong magnetic order, or give one to a crystal that really has none."], "caution": "The crystal's structure or ground state is in some doubt; see the notes after the results.", "structure": {"cell": {"a": 4.903, "b": 8.833, "c": 4.967, "beta": 104.84}, "sites": [["Li", "2a", 0, 0, 0], ["Mn", "2b", 0, 0.4547, 0.5], ["Ru", "2b", 0, 0.7817, 0.5], ["O", "4c", 0.1896, 0.6172, 0.706], ["O", "4c", 0.239, 0.8255, 0.2735], ["O", "4c", 0.2503, 0.4251, 0.2801]], "relaxed_in": "r²SCAN", "starting_structure": "a calculated one from the Open Quantum Materials Database"}, "values": {"filled_shells": {"Mn 3d": {"electrons_per_atom": 4.8, "centre_eV": -3.55, "lower_mark_eV": -6.2, "upper_mark_eV": -0.8}, "Ru 4d": {"electrons_per_atom": 5.3, "centre_eV": -5.21, "lower_mark_eV": -6.6, "upper_mark_eV": -1.1}, "O 2p": {"electrons_per_atom": 4.7, "centre_eV": -3.2, "lower_mark_eV": -6.2, "upper_mark_eV": -1.1}}, "shares_within_0.3_eV_of_the_valence_band_top_percent": {"O 2p": 56, "Ru 4d": 35, "Mn 3d": 5, "the rest": 3}, "shares_within_0.3_eV_of_the_conduction_band_bottom_percent": {"O 2p": 52, "Ru 4d": 36, "Mn 3d": 8, "the rest": 3}, "shares_of_the_highest_filled_state_percent": {"O 2p": 61, "Ru 4d": 33, "Mn 3d": 4, "the rest": 3}, "shares_of_the_lowest_empty_state_percent": {"O 2p": 52, "Ru 4d": 37, "Mn 3d": 8, "the rest": 4}}, "ground_state": {"method": "r²SCAN", "program": "our DFT code", "energy_above_hull_meV_per_atom": 170, "magnetic_order": "antiferromagnetic"}, "notes_on_the_results": {"notes": ["The remaining notes are on the crystal's structure and ground state.", "Started from a learned potential's guess instead, DFT relaxes the crystal into another form, with space group P312 and 10.49 Å³ per atom, which is 9 meV per atom lower, and which the energy above the hull doesn't count.", "In its magnetic order, a distortion strains the crystal by up to 0.4% and shifts atoms by up to 0.03 Å, which is averaged out in the structure that is given.", "Without a U, the gap in r²SCAN of a compound with moments on an open d shell can be several times too narrow.", "The ground state leaves out spin–orbit coupling, which is strong on Ru, and can change or remove the moments, and with them the order and any gap."]}, "run_times": {"this_property": ["Our DFT code, r²SCAN single point with density of states (18 atoms, 120 k-points, 960-point k-mesh for the density of states, spin-polarised): 5.2 min on 16 vCPUs (Intel Xeon)."]}}